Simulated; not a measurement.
{"formula": "KNp2Br6", "space_group": "C2/m", "property": "relaxed structure and formation energy", "method": {"name": "r²SCAN+rVV10", "program": "dft", "known_error": "On compounds of Pa to Cm in our tests, with or without rVV10, it missed over 50 measured formation enthalpies by 0.07 to 0.08 eV per atom and 147 volumes by 2.2% on average."}, "notes": ["A learned potential took the relaxation's first steps, and DFT finished it. No distortion of lower symmetry was looked for, except any that an order of spins or orbitals brings, so the crystal may be unstable against one.", "The hull is built from a list of measured and predicted phases of these elements, in the same method. Most of those were relaxed by a learned potential and then loosely by DFT, which in a few left the potential's cell as it was.", "In our tests the cohesive energies of Th to Cm missed by up to 1 eV per atom.", "A label such as Br1 counts that element's sites, in the structure's order.", "The formation energy is relative to bcc K, α-Np and solid Br₂.", "Our list of phases has no other structure of this formula, so none was compared.", "A partly filled 5f shell has several states in r²SCAN, and a calculation can end in one that is up to 0.1 eV per atom above the lowest, with another gap and another ranking of the magnetic orders. An order of the 5f electrons can distort a crystal far more here than it really does: in our tests it strained a cubic one by 3.5%.", "The moments on neptunium are the spins alone, without the orbital moment, which opposes the spin and is usually as large or larger. The real moments on neptunium, and their order, may be quite different, or they may vanish.", "Neptunium has no stable isotope, so this crystal is radioactive.", "r²SCAN+rVV10 can choose the wrong magnetic order, or give one to a crystal that really has none."], "caution": "Some of these results are doubtful; see the notes after them.", "structure": {"cell": {"a": 7.672, "b": 12.391, "c": 7.028, "beta": 92.23}, "sites": [["K", "2a", 0, 0, 0], ["Np", "4h", 0, 0.3459, 0.5], ["Br", "4i", 0.345, 0, 0.7564], ["Br", "8j", 0.1825, 0.1848, 0.2603]], "relaxed_in": "r²SCAN+rVV10", "before_relaxation": {"source": "a calculated one from the Alexandria database", "space_group": "P-31m", "cell": {"a": 7.543, "c": 7.279}, "sites": [["K", "1a", 0, 0, 0], ["Np", "2d", "1/3", "2/3", 0.5], ["Br", "6k", 0.3642, 0, 0.2686]]}}, "values": {"formation_energy_eV_per_atom": -1.801, "energy_above_hull_meV_per_atom": 102, "cohesive_energy_eV_per_atom": 3.98, "band_gap_eV": 0.45, "gap_is_direct": false, "least_direct_gap_eV": 0.49, "density_g_per_cm3": 4.94, "volume_Å3_per_atom": 37.08, "magnetic_order": "ferromagnetic", "kind_of_order_is_decided_in_this_method": false, "net_moment_μB_per_formula_unit": 9.0, "dimensions_of_bonding": 3, "is_polar": false, "nearest_neighbours_Å": {"Np–Br": 2.91, "K–Br": 3.21}, "neighbours": {"K": "6 Br (2 at 3.21 and 4 at 3.22 Å) [KBr₆ octahedron]", "Np": "6 Br (2 at 2.91, 2 at 2.93 and 2 at 2.99 Å) [NpBr₆ octahedron, angles 81 to 98°]", "Br1": "2 Np at 2.91 Å (82° apart) and 1 K at 3.21 Å", "Br2": "2 Np at 2.93 and 2.99 Å and 1 K at 3.22 Å"}, "shortest_distances_of_other_pairs_Å": {"Np–Np": 3.82}, "lowest_mixture_of_other_formulas": [{"formula": "NpBr3", "space_group": "P6_3/m", "share_of_atoms": 0.518, "formation_energy_eV_per_atom": -1.952, "structure_is_from": "the Materials Project"}, {"formula": "K2NpBr5", "space_group": "Pnma", "share_of_atoms": 0.444, "formation_energy_eV_per_atom": -2.006, "structure_is_by_analogy": true}, {"formula": "Np", "share_of_atoms": 0.037}], "energy_above_that_mixture_meV_per_atom": 102}, "notes_on_the_results": {"notes": ["Opposed spins lay about as low or lower in the rougher runs, and that order may not have been relaxed in the structure by which parallel spins then gained, so the kind of order isn't decided.", "The crystal's relaxation began in space group P-31m with 9 atoms in the primitive cell, and didn't keep that symmetry.", "Through its 6 Br, Np shares edges with 3 Np. That count leaves out K.", "The starting structure's symmetry leaves electrons in a partly filled degenerate level, so strains that split it were tried too, and led to this state.", "Spin–orbit coupling, which the search of orders leaves out, splits an f shell's levels by itself, so the real crystal may gain nothing by distorting.", "The band gap is indirect, from the zone-boundary point k = (0, 0, 0.5) to a point near k = (0.44, 0, −0.1). Both edges of the gap belong to the majority spin. The least direct gap within one spin lies at a point near k = (0.2, 0, −0.39). r²SCAN puts the filled 5f levels of neptunium too high and the empty ones too low, so the real gap may be much wider than r²SCAN's, as it was by 1.5 to 2 eV in our tests of three dioxides. Spin–orbit coupling, which is left out, splits the 5f bands of neptunium, and may change the band gap markedly. Here k is in the reciprocal axes of the conventional cell.", "Its bands and formation energy have no values with spin–orbit coupling, since the further runs for that didn't find the crystal's gap again, even without the coupling. In r²SCAN+rVV10 their gaps are 0.82 eV with it and 0.83 eV without it, on their own k-mesh."]}, "run_times": {"relaxation_and_ground_state": ["The learned potential PET-OMat, first guess at the structure, which DFT may not use (9 atoms): 10 s on 4 vCPUs (AMD EPYC).", "r²SCAN+rVV10 single point, 9 runs (9 atoms, spin-polarised): from 22 s (36 k-points, light settings) to 55 s (80 k-points, light settings) on 4 vCPUs (AMD EPYC), summing to 4.6 min.", "r²SCAN+rVV10 single point, 17 runs (spin-polarised): from 11 s to 2.4 min (both of those: 9 atoms, 4×4×4 k-mesh, light settings) on 16 vCPUs (AMD EPYC), summing to 10 min.", "r²SCAN+rVV10 relaxation, 7 runs (spin-polarised): from 27 s (9 atoms, 150 k-points, 2 steps) to 7.3 min (18 atoms, 60 k-points, 15 steps) on 16 vCPUs (AMD EPYC), summing to 19 min.", "r²SCAN+rVV10 single point with band energies, 4 runs (9 atoms, spin-polarised): from 33 s (36 k-points, bands at 18 k-points) to 40 s (64 k-points, bands at 125 k-points) on 16 vCPUs (AMD EPYC), summing to 2.5 min.", "r²SCAN+rVV10+SOC single point with band energies, 2 runs (9 atoms, 36 k-points): 97 s (bands at 18 k-points) and 4.3 min (with a search for the band edges over many further k-points) on 16 vCPUs (AMD EPYC).", "Together these used 10 vCPU-hours."]}}